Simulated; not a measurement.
{"formula": "ZnGa12Al6", "space_group": "R-3", "property": "Bader charges", "method": {"name": "r²SCAN, with Bader's analysis of the density", "program": "our DFT code", "known_error": "In our tests on over 100 crystals, our DFT code's and VASP's mean charges of an element differed by 0.01 e in the median, and by about 0.3 e at most, in perchlorates, where our DFT code's match a calculation with all the electrons."}, "notes": ["A Bader charge is not an oxidation state: in a salt it's usually smaller, and in an alloy it also counts how the atoms share the space.", "Our own script averages the atoms' charges, and gives any maximum of the density on a bond between two like atoms of a non-metal or metalloid to those atoms.", "Electrons between the atoms, as in an electride, count as an atom's unless the density has a maximum there."], "structure": {"cell": {"a": 11.612, "c": 8.68}, "sites": [["Zn", "3a", 0, 0, 0], ["Ga", "18f", 0.0133, 0.2323, 0.438], ["Ga", "18f", 0.0662, 0.5908, 0.6316], ["Al", "18f", 0.0056, 0.8627, 0.2581]], "relaxed_in": "r²SCAN", "starting_structure": "a calculated one from the Alexandria database"}, "values": {"mean_charges_e": {"Zn": -0.27, "Ga": -0.31, "Al": 0.67}, "mean_basin_volumes_Å3": {"Zn": 15.4, "Ga": 19.7, "Al": 14.2}}, "ground_state": {"method": "r²SCAN", "program": "our DFT code", "energy_above_hull_meV_per_atom": 119, "magnetic_order": "none"}, "run_times": {"this_property": ["Our DFT code, r²SCAN single point with Bader charges (19 atoms, 7×7×7 k-mesh): 32 s on 16 vCPUs (Intel Xeon)."]}}